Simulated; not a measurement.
{"formula": "K3TbY2S6", "space_group": "C2/m", "property": "orbital make-up of the electronic states", "method": {"name": "r²SCAN+rVV10, with Löwdin's projections of the states", "program": "our DFT code", "known_error": "In our tests on 61 crystals, our DFT code and VASP agreed within 0.05 eV on a centre and 1 point on a share nine times in ten, but another choice of orbitals often changes a share by 10 to 60% of itself, and typically moves a centre by 0.1 eV, or by 0.3 for an early metal's d and 0.7 for a metal's p."}, "notes": ["Our DFT code projects the states on free atoms' orbitals, made orthogonal by Löwdin's method, and our own script averages over energy, so counts and shares are approximate.", "A shell's centre is the mean energy of the middle 80% of its filled states, over all its element's atoms, and its marks are the means around their 10% and 90% points. Its count includes its share of the bonds, so a formally empty shell has one too.", "Energies are from the valence-band top, and states are counted down to −17 eV. A shell may have gaps between its marks, so its centre is a mean and needn't be a level. Weight in a distant band can pull a mark far out, and the centre too.", "The shares of the highest filled and the lowest empty state are means over any states that are degenerate with them. Those within 0.3 eV can differ, since a flatter band nearby can outweigh that state.", "The rest of the states lies in shells that aren't named, such as most elements' outer s, or in no orbital, as between the atoms. Most metals' empty p shells aren't projected on, so their neighbours' counts and shares take in part of that weight.", "The d shells of Tb and Y are wide enough to take in part of the neighbours' states, so their weight in the filled states can be too high.", "The remaining notes are on the crystal's structure and ground state.", "Tb is calculated as trivalent, with its 4f electrons held in the core, so their moment and levels are left out. Its PAW file is pslibrary's, regenerated with an added f projector that was set by agreement with VASP.", "The gap in r²SCAN+rVV10 is usually too narrow, but the 4f levels that are left out, above all Pr's and Tb's, can really lie inside a wide gap, and make the real one narrower still."], "values": {"filled_shells": {"K 3p": {"electrons_per_atom": 6.0, "centre_eV": -12.7, "lower_mark_eV": -12.9, "upper_mark_eV": -12.3}, "Tb 5d": {"electrons_per_atom": 1.8, "centre_eV": null, "lower_mark_eV": null, "upper_mark_eV": -1.2}, "Y 4d": {"electrons_per_atom": 1.7, "centre_eV": null, "lower_mark_eV": null, "upper_mark_eV": -1.1}, "S 3p": {"electrons_per_atom": 4.9, "centre_eV": -1.43, "lower_mark_eV": -2.5, "upper_mark_eV": -0.5}}, "shares_within_0.3_eV_of_the_valence_band_top_percent": {"S 3p": 96, "Y 4d": 1, "Tb 5d": 1, "the rest": 2}, "shares_within_0.3_eV_of_the_conduction_band_bottom_percent": {"Y 4d": 49, "Tb 5d": 25, "S 3p": 8, "the rest": 18}, "shares_of_the_highest_filled_state_percent": {"S 3p": 99, "the rest": 1}, "shares_of_the_lowest_empty_state_percent": {"Y 4d": 50, "Tb 5d": 25, "S 3p": 7, "the rest": 18}}, "structure": {"cell": {"a": 6.978, "b": 12.089, "c": 7.631, "beta": 107.75}, "sites": [["K", "2a", 0, 0, 0], ["K", "4g", 0, 0.3335, 0], ["Tb", "2d", 0, 0.5, 0.5], ["Y", "4h", 0, 0.1667, 0.5], ["S", "4i", 0.2341, 0, 0.7046], ["S", "8j", 0.2353, 0.3329, 0.7047]], "relaxed_in": "r²SCAN+rVV10", "starting_structure": "a calculated one from the Alexandria database"}, "ground_state": {"method": "r²SCAN+rVV10", "program": "our DFT code", "energy_above_hull_meV_per_atom": 0, "magnetic_order_without_4f_moments": "none"}, "notes_on_the_results": {"notes": ["Part of Tb 5d lies far down, among the s bands, which pull its lower mark down to −11.1 eV, and can pull its centre too, which comes out at −2.84 eV, so neither is given as a value.", "Part of Y 4d lies far down, among the s bands, which pull its lower mark down to −11.0 eV, and can pull its centre too, which comes out at −2.77 eV, so neither is given as a value.", "The highest energy at which K 3p holds most of the states is −12.55 eV, and the next band begins 0.70 eV above that."]}, "run_times": {"this_property": ["Our DFT code, r²SCAN+rVV10 single point with density of states (12 atoms, 100 k-points, 800-point k-mesh for the density of states): 70 s on 16 vCPUs (Intel Xeon)."]}}